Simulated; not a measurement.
{"formula": "Sr3In2P4", "space_group": "C2/c", "property": "Bader charges", "method": {"name": "r²SCAN+rVV10, with Bader's analysis of the density", "program": "our DFT code", "known_error": "In our tests on over 100 crystals, our DFT code's and VASP's mean charges of an element differed by 0.01 e in the median, and by about 0.3 e at most, in perchlorates, where our DFT code's match a calculation with all the electrons."}, "notes": ["Sites are numbered by element in the order of the structure's list, and are given only where an element's atoms differ by 0.05 e or more.", "A Bader charge is not an oxidation state: in a salt it's usually smaller, and in an alloy it also counts how the atoms share the space.", "Our own script averages the atoms' charges, and gives any maximum of the density on a bond between two like atoms of a non-metal or metalloid to those atoms.", "The remaining notes are on the crystal's structure and ground state.", "The gap in r²SCAN+rVV10 is typically 20 to 30% too narrow, by our tests."], "caution": "The crystal's structure or ground state is in some doubt; see the notes after the results.", "structure": {"cell": {"a": 13.418, "b": 10.525, "c": 6.864, "beta": 91.31}, "sites": [["Sr", "4e", 0, 0.0992, 0.25], ["Sr", "8f", 0.1209, 0.3719, 0.9664], ["In", "8f", 0.2024, 0.1233, 0.5933], ["P", "8f", 0.1106, 0.3307, 0.4746], ["P", "8f", 0.1534, 0.0908, 0.9451]], "relaxed_in": "r²SCAN+rVV10", "starting_structure": "a calculated one from the Open Quantum Materials Database"}, "values": {"mean_charges_e": {"Sr": 1.46, "In": 0.82, "P": -1.5}, "charges_of_unlike_sites_e": {"P1": -1.54, "P2": -1.46}, "mean_basin_volumes_Å3": {"Sr": 20.1, "In": 20.7, "P": 35.1}}, "ground_state": {"method": "r²SCAN+rVV10", "program": "our DFT code", "energy_above_hull_meV_per_atom": 16, "magnetic_order": "none"}, "notes_on_the_results": {"notes": ["The remaining notes are on the crystal's structure and ground state.", "The crystal lies 16 meV per atom above another structure of this formula, one from the Materials Project in space group Pnnm."]}, "run_times": {"this_property": ["Our DFT code, r²SCAN+rVV10 single point with Bader charges (18 atoms, 90 k-points): 19 s on 16 vCPUs (AMD EPYC)."]}}